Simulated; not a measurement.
{"formula": "GaP0.364As0.636", "space_group": "F-43m", "property": "random alloy", "of": {"alloy": "GaP1-xAsx", "x": 0.636}, "method": {"name": "r²SCAN on a special quasirandom cell of 110 atoms, at 0 K and without the entropy of mixing; the gap is HSE06's without spin–orbit coupling, self-consistent on one k-point, plus what a dense mesh adds in the end members, and with degenerate band edges averaged", "program": "The DFT code, and icet 4.0 for the arrangement", "known_error": "In our tests on 14 alloys of tetrahedral semiconductors, the gap (with spin–orbit coupling, where that was calculated) was on average 0.2 eV narrower than the measured one (mostly at low temperature); outside the nitrides the bowing was on average 0.1 eV off, and usually too small; and six alloys' interaction parameters lay on average 0.03 eV from those fitted to phase diagrams, usually above."}, "notes": ["A point with no name holds a band edge of an end member, and in the alloy may lie on a valley's slope.", "The distances are means over each shared site's 4 nearest atoms.", "Our list of phases has no other structure of this formula, so none was compared.", "Coordinates of k are in the reciprocal axes of the conventional cell."], "structure": {"cell": {"a": 5.587}, "sites": [["Ga", "4a", 0, 0, 0], [{"P": 0.364, "As": 0.636}, "4c", 0.25, 0.25, 0.25]], "relaxed_in": "r²SCAN", "starting_structure": "one between the relaxed GaP and GaAs, both begun in the structure of GaP, which is a measured one from the Crystallography Open Database"}, "values": {"band_gap_eV": 1.84, "band_gap_with_spin_orbit_eV": 1.76, "gap_type": "direct", "valence_top_at": "Γ", "conduction_bottom_at": "Γ", "gaps_to_the_conduction_edge_at_other_points_eV": {"L": 1.98, "near k = (0.85, 0, 0)": 2.07, "near k = (0.35, 0.35, 0.35)": 2.17}, "bowing_at_this_x_eV": 0.15, "end_members_gaps_in_this_structure_eV": {"GaP": 2.26, "GaAs": 1.35}, "mixing_energy_meV_per_atom": 5.7, "interaction_parameter_eV_per_shared_site": 0.049, "formation_energy_eV_per_atom": -0.474, "density_g_per_cm3": 4.9, "volume_Å3_per_atom": 21.8, "volume_above_vegards_law_percent": -0.1, "mean_nearest_neighbour_distances_Å": {"Ga–P": 2.38, "Ga–As": 2.44}}, "ground_state": {"method": "r²SCAN", "program": "dft", "energy_above_hull_meV_per_atom": 6}, "notes_on_the_results": {"notes": ["The gap with spin–orbit coupling is HSE06's, less the 0.08 eV that the coupling takes from r²SCAN's gap in this cell.", "The bowing is of the gap at Γ, which is 2.80 eV in GaP and 1.35 in GaAs.", "The structure is the supercell's average, in GaP's symmetry, and the atoms lie up to 0.10 Å from its sites. A learned potential took the relaxation's first steps, and DFT finished it.", "The formation energy is relative to α-Ga, black P (measured enthalpies start from red P or else from white P, which lies higher) and black As (not its usual form)."]}, "run_times": {"this_property": ["r²SCAN single point, 6 runs (2 atoms): from 1 s (9×9×9 k-mesh) to 9 s (440 k-points) on 4 vCPUs, summing to 26 s.", "r²SCAN relaxation, 2 runs (2 atoms, 3 steps): 2 s (7×7×7 k-mesh) and 3 s (6×6×6 k-mesh) on 4 vCPUs.", "r²SCAN relaxation (110 atoms, 2×2×2 k-mesh, 4 steps): 26 min on 16 vCPUs (AMD EPYC).", "r²SCAN single point with band energies, 7 runs (2 atoms): from 1 s (6×6×6 k-mesh, bands at 13 k-points) to 5 s (8×8×8 k-mesh, bands at 96 k-points) on 4 vCPUs, summing to 19 s.", "r²SCAN single point with band energies (110 atoms, 1 k-point, bands at 12 k-points): 8.9 min on 16 vCPUs (AMD EPYC).", "The learned potential PET-MAD, relaxations of the shaken end members, with the choice of their supercell (110 atoms): 67 s on 4 vCPUs (AMD EPYC).", "HSE06 single point with band energies, 4 runs (2 atoms, bands at 4 k-points): from 13 s (6×6×6 k-mesh) to 28 s (7×7×7 k-mesh) on 16 vCPUs (AMD EPYC), summing to 85 s.", "icet and the learned potential PET-MAD, search for a special quasirandom structure, and its relaxation to start DFT from (110 atoms): 58 s on 4 vCPUs (AMD EPYC).", "r²SCAN+SOC single point with band energies, 2 runs (2 atoms, 55 k-points, bands at 4 k-points): 11 to 14 s each on 4 vCPUs (AMD EPYC).", "r²SCAN+SOC single point with band energies (110 atoms, 1 k-point, bands at 1 k-point): 21 min on 32 vCPUs (AMD EPYC).", "HSE06 single point with unfolded bands (110 atoms, 1 k-point, bands at 4 k-points): 21 min on 32 vCPUs (AMD EPYC).", "Together these used 32 vCPU-hours.", "Its runs, timed or not, include those on its pure end members."]}}